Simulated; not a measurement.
{"formula": "YCuTe2", "space_group": "P3m1", "property": "point defect", "of": {"defect": "interstitial Cu"}, "method": {"name": "r²SCAN+rVV10 supercell at one k-point, searched from several starting structures in PBEsol, corrected for its size, and set against HSE06's band edges", "program": "VASP 6.6.1, with our DFT code for the band edges and the permittivity, and pydefect 0.10.1 for the correction"}, "notes": ["Charges from +3 to −1 were calculated, in a supercell of 48 atoms whose images lie 11.0 Å apart. There, at one mean-value k-point, away from Γ, VASP relaxed ten defect structures with PBEsol, and then, with r²SCAN+rVV10, the best at each charge that the defect held. A relaxation stops, often at its first step in the second functional, once it is predicted to gain under 4 meV more in the first or 8 meV in the second, and that gain is counted. One that runs out of steps may have up to 50 meV left. The size correction (after Kumagai and Oba) uses a static permittivity of 13.5 to 18.2 by axis.", "Where Cu has a partly filled d or f shell, its levels are less sure, since r²SCAN misplaces such a shell.", "Only its likeliest places were calculated, so a lower one may have been missed. Only the nearest neighbours are listed, so longer bonds may be left out.", "The remaining notes are on the crystal's structure and ground state.", "r²SCAN+rVV10 puts Cu's and Ag's filled d levels too high, so such a compound's gap is typically 0.6 to 1.1 eV too narrow, and can close.", "With spin–orbit coupling a gap in r²SCAN+rVV10 is usually too narrow, so it needn't be nearer the real one than the gap without."], "caution": "Some of these results are doubtful; see the notes after them.", "structure": {"cell": {"a": 4.323, "c": 6.856}, "sites": [["Y", "1a", 0, 0, 0], ["Cu", "1b", "1/3", "2/3", 0.3732], ["Te", "1b", "1/3", "2/3", 0.7523], ["Te", "1c", "2/3", "1/3", 0.2771]], "relaxed_in": "r²SCAN+rVV10", "starting_structure": "a calculated one from the Open Quantum Materials Database"}, "values": {"host_band_gap_eV": 1.13, "stable_charges": [1, 0], "transition_levels": [{"charges": "+1/0", "above_valence_band_eV": 1.1, "below_conduction_band_eV": 0.03, "kind": "shallow donor"}], "formation_energy_with_fermi_level_at_valence_band_top_eV": {"+1": 0.18, "0": 1.28}, "formation_energy_with_fermi_level_in_mid_gap_eV": 0.74, "growth_for_these_energies": {"favours_the_defect": "most", "chemical_potentials_from_elements_at_0_K_eV": {"Cu": 0.0}, "in_equilibrium_with": ["the phases into which the crystal would decompose, in its place", "elemental Cu"]}}, "ground_state": {"method": "r²SCAN+rVV10", "program": "our DFT code", "energy_above_hull_meV_per_atom": 29, "magnetic_order": "none"}, "notes_on_the_results": {"notes": ["Aligned by the mean electrostatic potential, HSE06's valence-band top lies 0.28 eV below r²SCAN+rVV10's, and its conduction-band bottom 0.09 eV above r²SCAN+rVV10's, whose gap is 0.76 eV with the supercell's settings. These values leave out spin–orbit coupling, which narrows the ground state's gap by 0.23 eV. Unless it is said below, a deep level stays put while those edges move, so its depth changes by that edge's shift.", "The level (+1/0) is shallow: no deeper state of its electron was found by a search that began in PBEsol, and a hydrogen-like model with a calculated band mass of 0.52 free-electron masses binds it by roughly 0.026 eV.", "At a charge of +1, it has 4 Te at 2.57 to 2.79 Å.", "These energies put the crystal 29 meV per atom above its competing phases of other formulas, which is within the functional's error, so it is taken as level with them, which narrows the chemical potentials' range or fixes them.", "With the Fermi level at the valence-band top, the formation energy is 3.60 eV at a charge of −1. By these runs that charge is never stable, and in a larger cell the defect may not keep it.", "The remaining notes are on the crystal's structure and ground state.", "Another structure of this formula, one from the Materials Project in space group P2/m, lies 7 meV per atom below the crystal."], "on_the_method": {"known_error": "This sort of defect wasn't checked systematically, but donors' levels deeper than 0.1 eV were 0.4 eV from measured ones on average, and anion vacancies' 0.6 eV; formation energies were 0.5 eV off for Schottky and Frenkel pairs, nearly all in halides, and a like calculation of neutral oxygen vacancies was 0.8 eV off."}}, "run_times": {"this_property": ["Our DFT code, r²SCAN single point, 2 runs (4 atoms): 6 s (108 k-points) and 9 s (450 k-points) on 4 vCPUs (AMD EPYC).", "Our DFT code, r²SCAN single point with band energies, 3 runs (4 atoms, 243 k-points): from 10 s (bands at 12 k-points) to 15 s (bands at 142 k-points) on 4 vCPUs (AMD EPYC), summing to 36 s.", "Our DFT code, HSE06 single point with band energies (4 atoms, 196 k-points, bands at 3 k-points): 43 s on 16 vCPUs (AMD EPYC).", "Our DFT code, HSE06 single point (4 atoms, 196 k-points): 27 s on 16 vCPUs (AMD EPYC).", "Our DFT code, r²SCAN single point with band energies (4 atoms, 240 k-points, bands at 4 k-points): 5 s on 4 vCPUs (AMD EPYC).", "Our DFT code, r²SCAN DFPT Γ-point phonons, permittivity and Born charges with their ground state (4 atoms, 196 k-points, 700-point k-mesh for the density and further k-points of its own for the field's response): 81 s on 4 vCPUs (AMD EPYC).", "pydefect, finite-size charge corrections, 10 runs: 2 to 3 s each on 4 vCPUs (Intel Xeon), summing to 21 s.", "Its runs, timed or not, include those on the perfect crystal, and any on an element, but not those behind its hull of competing phases."]}}